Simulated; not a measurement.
{"formula": "C7H7N3O2S", "space_group": "P-1", "property": "Bader charges", "method": {"name": "r²SCAN+rVV10, with Bader's analysis of the density", "program": "our DFT code", "known_error": "In our tests on over 100 crystals, our DFT code's and VASP's mean charges of an element differed by 0.01 e in the median, and by about 0.3 e at most, in perchlorates, where our DFT code's match a calculation with all the electrons."}, "notes": ["Sites are numbered by element in the order of the structure's list, and are given only where an element's atoms differ by 0.05 e or more.", "A Bader charge is not an oxidation state: in a salt it's usually smaller, and in an alloy it also counts how the atoms share the space.", "Our own script averages the atoms' charges, and gives any maximum of the density on a bond between two like atoms of a non-metal or metalloid to those atoms."], "caution": "The crystal's structure or ground state is in some doubt; see the notes after the results.", "values": {"mean_charges_e": {"C": 0.22, "H": 0.27, "O": -0.52, "N": -0.77, "S": -0.09}, "charges_of_unlike_sites_e": {"C1": 0.01, "C2": 0.4, "C3": 0.02, "C4": 0.0, "C5": 0.25, "C6": 0.0, "C7": 0.86, "H1": 0.48, "H2": 0.09, "H3": 0.11, "H4": 0.11, "H5": 0.13, "H6": 0.48, "H7": 0.49, "N1": -1.32, "N2": 0.31, "N3": -1.31}, "mean_basin_volumes_Å3": {"C": 9.7, "H": 4.5, "O": 16.4, "N": 12.3, "S": 31.0}}, "structure": {"cell": {"a": 7.244, "b": 8.528, "c": 7.662, "alpha": 72.07, "beta": 71.05, "gamma": 68.16}, "sites": [["C", "2i", 0.1801, 0.233, 0.2247], ["C", "2i", 0.2157, 0.261, 0.0281], ["C", "2i", 0.1925, 0.3517, 0.3052], ["C", "2i", 0.2549, 0.4142, 0.9127], ["C", "2i", 0.236, 0.501, 0.1883], ["C", "2i", 0.2644, 0.5344, -0.007], ["C", "2i", 0.2925, 0.095, 0.7846], ["H", "2i", 0.0981, 0.0706, 0.0435], ["H", "2i", 0.146, 0.1163, 0.3138], ["H", "2i", 0.1708, 0.3285, 0.4563], ["H", "2i", 0.2726, 0.4413, 0.7615], ["H", "2i", 0.2912, 0.6546, 0.9068], ["H", "2i", 0.4678, 0.8905, 0.4426], ["H", "2i", 0.5306, 0.1903, 0.7395], ["O", "2i", 0.2525, 0.5861, 0.4396], ["O", "2i", 0.2898, 0.7568, 0.1635], ["N", "2i", 0.1971, 0.1376, 0.9562], ["N", "2i", 0.2592, 0.6218, 0.2697], ["N", "2i", 0.4549, 0.1466, 0.6825], ["S", "2i", 0.2014, 0.9784, 0.7081]], "relaxed_in": "r²SCAN+rVV10", "starting_structure": "a measured one from the Crystallography Open Database"}, "ground_state": {"method": "r²SCAN+rVV10", "program": "our DFT code", "energy_above_hull_meV_per_atom": 325, "magnetic_order": "none"}, "notes_on_the_results": {"notes": ["The remaining notes are on the crystal's structure and ground state.", "Its volume ends 9% smaller and its cell's a ends 11% shorter than in the measured structure from which it began. The calculation leaves out thermal and zero-point expansion.", "In our tests on crystals of molecules, so narrow a gap in r²SCAN+rVV10 was typically 25 to 40% narrower than HSE06's, which may itself be too narrow."]}, "run_times": {"this_property": ["Our DFT code, r²SCAN+rVV10 single point with Bader charges (40 atoms, 100 k-points): 28 s on 16 vCPUs (AMD EPYC)."]}}